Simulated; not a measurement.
{"formula": "C13H16O5", "space_group": "C2", "property": "band gap", "method": {"name": "HSE06, without phonons or spin–orbit coupling, but for the values that name the coupling", "program": "dft", "known_error": "In our tests on crystals of molecules or rare-gas atoms, HSE06's gap was 2 to 4.6 eV narrower than our G₀W₀'s and 3.8 narrower than one measured band gap, though 0.3 above one edge of absorption."}, "notes": ["Coordinates of k are in the reciprocal axes of the conventional cell."], "structure": {"cell": {"a": 11.769, "b": 5.583, "c": 17.602, "beta": 101.11}, "sites": [["C", "4c", 0.0111, 0, 0.3865], ["C", "4c", 0.0285, 0.8021, 0.7242], ["C", "4c", 0.0535, 0.5185, 0.9098], ["C", "4c", 0.0946, 0.6752, 0.6694], ["C", "4c", 0.093, 0.7048, 0.2789], ["C", "4c", 0.1024, 0.3625, 0.8635], ["C", "4c", 0.1153, 0.7174, 0.9429], ["C", "4c", 0.1392, 0.9355, 0.4052], ["C", "4c", 0.1646, 0.7076, 0.3621], ["C", "4c", 0.214, 0.4033, 0.8501], ["C", "4c", 0.2239, 0.1005, 0.1154], ["C", "4c", 0.2269, 0.7569, 0.9306], ["C", "4c", 0.235, 0.736, 0.201], ["H", "4c", 0.0076, 0.1577, 0.5812], ["H", "4c", 0.0334, 0.4867, 0.0803], ["H", "4c", 0.0529, 0.211, 0.8361], ["H", "4c", 0.0708, 0.4872, 0.6604], ["H", "4c", 0.0756, 0.8101, 0.7839], ["H", "4c", 0.0777, 0.8421, 0.9782], ["H", "4c", 0.0873, 0.518, 0.2587], ["H", "4c", 0.1268, 0.8243, 0.5106], ["H", "4c", 0.1374, 0.1312, 0.1261], ["H", "4c", 0.1881, 0.6939, 0.6892], ["H", "4c", 0.1842, 0.0874, 0.3854], ["H", "4c", 0.1966, 0.4781, 0.4467], ["H", "4c", 0.1969, 0.1768, 0.7512], ["H", "4c", 0.201, 0.5746, 0.1684], ["H", "4c", 0.2249, 0.4106, 0.0428], ["H", "4c", 0.2429, 0.2075, 0.6409], ["O", "4c", 0.0207, 0.0422, 0.6935], ["O", "4c", 0.0604, 0.8055, 0.5979], ["O", "4c", 0.1374, 0.4978, 0.3996], ["O", "4c", 0.1439, 0.8521, 0.2288], ["O", "4c", 0.1798, 0.9163, 0.4858]], "relaxed_in": "r²SCAN+rVV10", "starting_structure": "a measured one from the Crystallography Open Database"}, "values": {"band_gap_eV": 5.21, "gap_type": "indirect", "valence_top_at": "zone-boundary point k = (1, 0, 0)", "conduction_bottom_at": "zone-boundary point k = (0.5, 0.5, −0.5)", "least_direct_gap_eV": 5.29, "least_direct_gap_at": "Γ", "band_gap_with_spin_orbit_eV": 5.21}, "ground_state": {"method": "r²SCAN+rVV10", "program": "dft", "energy_above_hull_meV_per_atom": 227, "band_gap_eV": 4.04, "magnetic_order": "none"}, "notes_on_the_results": {"notes": ["Spin–orbit coupling doesn't change the gap in r²SCAN on this structure, and so is taken not to change HSE06's.", "The remaining notes are on the crystal's structure and ground state.", "Its volume ends 7% smaller than in the measured structure from which it began. The calculation leaves out thermal and zero-point expansion."]}, "run_times": {"this_property": ["HSE06 single point with band energies (68 atoms, 12 k-points, bands at 3 k-points): 66 s on 16 vCPUs (Intel Xeon).", "r²SCAN single point, 2 runs (68 atoms): 9 s (15 k-points) and 25 s (80 k-points) on 16 vCPUs (Intel Xeon).", "r²SCAN single point with band energies, 2 runs (68 atoms, 15 k-points): 21 s (bands at 65 k-points) and 38 s (bands at 44 k-points) on 16 vCPUs.", "r²SCAN+SOC single point with band energies (68 atoms, 15 k-points, with a search for the band edges over many further k-points): 2.4 min on 16 vCPUs (Intel Xeon).", "Together these used 80 vCPU-minutes.", "Of these, the runs added for a study of the band edges with spin–orbit coupling (methods run: r²SCAN, r²SCAN+SOC) used 62 vCPU-minutes.", "A calculation may also rest on runs that weren't added for it."]}}